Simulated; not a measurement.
{"formula": "CsYHgSe3", "space_group": "Cmcm", "property": "each d shell's own U and V, and the gap and moments with them", "method": {"name": "linear response for U and V, starting from the crystal as relaxed in r²SCAN+rVV10", "program": "dft", "settings": {"element": "Y"}, "run_in": "PBEsol+U+V", "as_run": ["The DFT code calculated U and V by linear response in PBEsol, without spin and with no atom moved, and repeated that until they were self-consistent."], "by_quantity": ["band gap: PBEsol with its own U and V"], "in_general": "U, the repulsion within a d shell, and V, that with the ligands' p shells, come from their occupations' response to shifted levels, self-consistently in PBEsol, on the ground state's structure and magnetic order. A U belongs to its functional and orbitals, here the 2+ ions'. Gaps missed measured ones by 0.7 eV on average. A 3d oxide's valence top can be falsely O p, as in LiCoO₂. The DFT code calculates the states, their responses and each U and V. Our own scripts take means, gaps and orbitals' shares from its outputs, and the middle of any V that it gives only as a range.", "caveats": ["U and V are calculated, but the orbitals on which they act were chosen here partly for giving gaps nearer to some measured ones, perhaps including this crystal's."]}, "notes": ["The DFT code calculated U and V by linear response in PBEsol, without spin and with no atom moved, and repeated that until they were self-consistent."], "values": {"mean_U_by_linear_response_in_eV": 2.5, "mean_V_to_the_ligands_by_linear_response_in_eV": 0.34, "band_gap_by_PBEsol+U+V_in_eV": 1.38, "largest_moment_of_an_atom_by_PBEsol+U+V_in_μB": 0, "d_share_of_the_valence-band_top_by_PBEsol+U+V_in_%": 0}, "structure": {"cell": {"a": 4.237, "b": 15.836, "c": 11.044}, "sites": [["Cs", "4c", 0, 0.2563, 0.25], ["Y", "4a", 0, 0, 0], ["Hg", "4c", 0, 0.549, 0.25], ["Se", "4c", 0, 0.9401, 0.25], ["Se", "8f", 0, 0.3777, 0.5401]], "relaxed_in": "r²SCAN+rVV10", "starting_structure": "a measured one from the Crystallography Open Database"}, "notes_on_the_results": {"notes": ["U: Y 2.50 eV. V: Y–Se 0.33 to 0.36 eV at 2.91 Å.", "Raising the d levels of one Y atom drives electrons out of its shell at 0.297 per eV with the potential held, and at 0.174 once the other electrons have responded. U is roughly the difference of those two rates' reciprocals.", "Occupations of the natural d orbitals, out of 1: Y, 1.32 electrons, 0.23, 0.21, 0.08 × 3 of each spin.", "Band gap: U and V give 1.38 eV, the same U alone gives 1.40 eV, and plain PBEsol gives 1.37 eV.", "Within 0.3 eV of the k-mesh's band edges, the valence band is 94% Se p, and the conduction band 28% Se p and 70% other orbitals. Here d is counted on the 2+ ions' orbitals, and the other orbitals are all the rest, such as s bands and the other cations' empty shells."]}, "run_times": {"this_calculation": ["PBEsol+U+V self-consistent Hubbard parameters by DFPT with ground states and bands (12 atoms, 6 k-points, 6-point q-mesh): 93 s on 16 vCPUs (AMD EPYC)."]}}